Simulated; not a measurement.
{"formula": "RbDyO2", "space_group": "R-3m", "property": "phonon spectrum", "method": {"name": "harmonic phonons by finite displacements in r²SCAN", "program": "Our DFT code for the forces and phonopy 4.13 for the interpolation, with our own scripts for the force constants and sums", "known_error": "In our tests of r²SCAN on insulators without moments, the highest optical frequency at Γ, without any longitudinal shift, was typically 1.3% from the measured one (91 crystals) and the entropy at 298 K 1.2% (62), with nine in ten within about 6 and 4%, but one soft polar mode was 30% too low."}, "notes": ["The force constants are from frozen waves at 8 distinct wavevectors, on a superlattice that is at least 13 Å across.", "The LO–TO splitting is from Born charges and ε∞ found by perturbation theory in our DFT code with r²SCAN.", "The optical frequencies at Γ are without the shift of the longitudinal modes.", "The sums over the modes are given whether or not the crystal survives to each temperature, and leave out anharmonicity and thermal expansion.", "The sums also lack the part of the 4f electrons that are held in the core.", "An instability between the calculated wavevectors could be missed, as could a weak one to a uniform strain.", "The Debye temperature is that of a Debye spectrum with the same mean frequency, and can lie far from the usual one, which rests on the sound waves.", "The dispersion's lines are in the reciprocal axes of the conventional cell, and run from Γ up to the wave that doubles the primitive cell. A point with * is interpolated, which is least sure for the lowest branches, and can make a real mode imaginary. At ζ = 0 the longitudinal modes have their shift for that direction.", "Wavevectors q are in the reciprocal axes of the conventional cell.", "Our tests of these vibrations against measurement had no crystal with a partly filled 4f shell in the core.", "The remaining notes are on the crystal's structure and ground state.", "Dy is calculated as trivalent, with its 4f electrons held in the core, so their moment and levels are left out. Its PAW file is pslibrary's, regenerated with an added f projector that was set by agreement with VASP.", "The gap in r²SCAN is usually too narrow, but the 4f levels that are left out, above all Pr's and Tb's, can really lie inside a wide gap, and make the real one narrower still."], "structure": {"cell": {"a": 3.478, "c": 19.527}, "sites": [["Rb", "3a", 0, 0, 0], ["Dy", "3b", 0, 0, 0.5], ["O", "6c", 0, 0, 0.2253]], "relaxed_in": "r²SCAN", "starting_structure": "a measured one from the Crystallography Open Database"}, "values": {"has_imaginary_modes": false, "highest_frequency_cm-1": 514, "optical_frequencies_at_gamma_cm-1": [69, 69, 145, 234, 234, 334, 364, 364, 482], "highest_longitudinal_frequency_at_gamma_cm-1": 502, "frequencies_at_zone_boundary_cm-1": {"q = (0, 0, 3/2)": [42, 42, 59, 59, 96, 140, 238, 238, 361, 361, 485, 490], "q = (0, 1/2, 1)": [77, 84, 104, 112, 140, 204, 294, 295, 339, 342, 374, 507], "q = (1/2, 0, 1/2)": [78, 100, 111, 112, 129, 202, 299, 327, 328, 339, 381, 496]}, "dispersion_cm-1": {"(ζ, 0, 0)": {"ζ = 0": [0, 0, 0, 69, 70, 145, 234, 334, 364, 364, 482, 502], "ζ = 3/8*": [75, 82, 107, 122, 128, 187, 287, 300, 345, 359, 383, 505], "ζ = 3/4": [67, 72, 89, 106, 125, 153, 266, 286, 353, 354, 430, 497], "ζ = 9/8*": [55, 64, 68, 84, 89, 137, 247, 306, 343, 356, 468, 492], "ζ = 3/2": [77, 84, 104, 112, 140, 204, 294, 295, 339, 342, 374, 507]}, "(ζ, ζ, 0)": {"ζ = 0": [0, 0, 0, 69, 70, 145, 234, 334, 364, 364, 482, 502], "ζ = 1/6*": [66, 73, 105, 108, 136, 158, 283, 287, 351, 381, 395, 506], "ζ = 1/4": [84, 94, 119, 121, 142, 189, 284, 317, 346, 366, 372, 491], "ζ = 1/3*": [95, 97, 111, 121, 177, 178, 301, 321, 323, 370, 383, 481], "ζ = 1/2": [77, 84, 104, 112, 140, 204, 294, 295, 339, 342, 374, 507]}, "(0, 0, ζ)": {"ζ = 0": [0, 0, 0, 69, 69, 173, 234, 234, 364, 364, 482, 492], "ζ = 3/8*": [14, 14, 31, 68, 68, 170, 234, 234, 363, 363, 483, 492], "ζ = 3/4*": [27, 27, 61, 65, 65, 161, 236, 236, 362, 362, 483, 492], "ζ = 9/8*": [38, 38, 61, 61, 85, 148, 237, 237, 361, 361, 484, 491], "ζ = 3/2": [42, 42, 59, 59, 96, 140, 238, 238, 361, 361, 485, 490]}}, "density_of_states": {"bin_width_cm-1": 40, "percent_of_modes": [0, 10, 22, 12, 6, 1, 3, 13, 14, 8, 2, 1, 8]}, "mean_frequency_cm-1": 238, "mean_frequency_by_element_cm-1": {"Rb": 99, "Dy": 139, "O": 357}, "debye_temperature_of_the_mean_frequency_K": 457, "widest_gap_cm-1": 30, "branch_groups": [{"branches": 6, "range_cm-1": [0, 204], "kinetic_energy_percent": {"Rb": 50, "Dy": 47}}, {"branches": 6, "range_cm-1": [234, 514], "kinetic_energy_percent": {"O": 97}}], "zero_point_energy_meV_per_atom": 44.3, "vibrational_free_energy_meV_per_atom": {"50 K": 44, "100 K": 41, "200 K": 25, "298 K": 1, "600 K": -116, "1000 K": -328}, "vibrational_entropy_J_per_K_mol_atoms": {"50 K": 3.0, "100 K": 9.2, "200 K": 20.1, "298 K": 28.3, "600 K": 44.4, "1000 K": 56.9}, "isochoric_heat_capacity_J_per_K_mol_atoms": {"50 K": 6.0, "100 K": 12.1, "200 K": 19.1, "298 K": 21.8, "600 K": 24.1, "1000 K": 24.6}, "isochoric_specific_heat_at_298_K_J_per_g_K": 0.312, "mean_on_site_force_constant_N_per_m": {"Rb": 54, "Dy": 227, "O": 127}, "rms_displacement_along_one_axis_at_298_K_Å": {"Rb": 0.105, "Dy": 0.067, "O": 0.08}, "rms_displacement_along_one_axis_at_0_K_Å": {"Rb": 0.047, "Dy": 0.03, "O": 0.057}, "rms_displacement_by_axis_at_298_K_Å": {"Rb": {"c": 0.1, "perpendicular to c": 0.108}, "Dy": {"c": 0.076, "perpendicular to c": 0.062}, "O": {"c": 0.084, "perpendicular to c": 0.079}}}, "ground_state": {"method": "r²SCAN", "program": "our DFT code", "energy_above_hull_meV_per_atom": 0, "magnetic_order_without_4f_moments": "none"}, "notes_on_the_results": {"notes": ["The zone's boundary is listed only where a wave doubles the cell. The softest mode there has 88% of its kinetic energy on Dy and 12% on O, and moves the atoms mostly perpendicular to c. Dy moves furthest."]}, "run_times": {"this_property": ["Our DFT code, r²SCAN single point, 34 runs: from 7 s (4 atoms, 256 k-points) to 37 s (16 atoms, 64 k-points) on 4 vCPUs, summing to 14 min.", "Our DFT code, r²SCAN DFPT permittivity and Born charges with their ground state (4 atoms, 196 k-points, 256-point k-mesh for the field's response in a reduced basis, 672-point k-mesh for the sum of the electric susceptibility): 94 s on 4 vCPUs (AMD EPYC).", "phonopy, phonon spectrum and thermal properties from given force constants (4 atoms): 2 s on 4 vCPUs (AMD EPYC).", "phonopy, phonon density of states from given force constants (4 atoms): 2 s on 4 vCPUs (AMD EPYC).", "phonopy, phonon dispersion from given force constants (4 atoms): 1 s on 4 vCPUs (AMD EPYC).", "Together these used 61 vCPU-minutes."]}}